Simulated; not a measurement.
{"formula": "BiFeSbO6", "space_group": "P312", "property": "Bader charges", "method": {"name": "r²SCAN+U (U = 2.5 eV on Fe), with Bader's analysis of the density", "program": "our DFT code", "known_error": "In our tests on over 100 crystals, our DFT code's and VASP's mean charges of an element differed by 0.01 e in the median, and by about 0.3 e at most, in perchlorates, where our DFT code's match a calculation with all the electrons."}, "notes": ["A Bader charge is not an oxidation state: in a salt it's usually smaller, and in an alloy it also counts how the atoms share the space.", "Our own script averages the atoms' charges, and gives any maximum of the density on a bond between two like atoms of a non-metal or metalloid to those atoms.", "Electrons between the atoms, as in an electride, count as an atom's unless the density has a maximum there.", "The values leave out spin–orbit coupling.", "The remaining notes are on the crystal's structure and ground state.", "r²SCAN+U can choose the wrong magnetic order, or give one to a crystal that really has none."], "caution": "The crystal's structure or ground state is in some doubt; see the notes after the results.", "values": {"mean_charges_e": {"Bi": 2.25, "Fe": 1.96, "Sb": 3.05, "O": -1.21}, "mean_basin_volumes_Å3": {"Bi": 16.1, "Fe": 7.3, "Sb": 9.0, "O": 13.4}}, "structure": {"cell": {"a": 5.22, "c": 4.781}, "sites": [["Bi", "1a", 0, 0, 0], ["Fe", "1d", "1/3", "2/3", 0.5], ["Sb", "1f", "2/3", "1/3", 0.5], ["O", "6l", 0.3602, 0.0009, 0.2751]], "relaxed_in": "r²SCAN+U (U = 2.5 eV on Fe)", "starting_structure": "a calculated one, made by putting other elements into a structure from the Materials Project or the Crystallography Open Database and relaxing it with the learned potential PET-OMat"}, "ground_state": {"method": "r²SCAN+U", "program": "our DFT code", "energy_above_hull_meV_per_atom": 62, "magnetic_order": "ferromagnetic"}, "notes_on_the_results": {"notes": ["The remaining notes are on the crystal's structure and ground state.", "The crystal comes out as a metal with its U, which suits insulators: a U favours moments, and an order of charges or orbitals that would open a gap can be missed."]}, "run_times": {"this_property": ["Our DFT code, r²SCAN+U single point with Bader charges (9 atoms, 1,584 k-points, spin-polarised): 40 s on 16 vCPUs (AMD EPYC)."]}}